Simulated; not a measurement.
{"formula": "HfSn2", "space_group": "Cmcm", "property": "Mössbauer parameters", "of": {"nucleus": "119Sn"}, "method": {"name": "r²SCAN", "program": "dft", "known_error": "In our tests its isomer shifts missed 27 measured ones by 0.12 mm/s on average, and its splittings were typically a quarter off, and too large for tin(II)."}, "notes": ["The parameters are for atoms at rest. Velocities are for the γ ray of 23.87 keV. The splitting has the sign of eQVzz, for the excited level's tabulated quadrupole moment Q of −132 mb (Stone, IAEA, INDC(NDS)-0833, 2021). A site's number counts its element's sites in the structure's order.", "The isomer shift is against CaSnO₃ or SnO₂, from the density at the nucleus by a straight line that is fitted to the measured shifts of 27 sites. How well it ranks similar crystals hasn't been tested.", "Spin–orbit coupling is left out, which can move the gradients at and beside Hf and Sn. In our tests it moved some heavy elements' by next to nothing, and Bi's in Bi₂Se₃ by over half."], "structure": {"cell": {"a": 4.135, "b": 15.732, "c": 4.192}, "sites": [["Hf", "4c", 0, 0.1037, 0.25], ["Sn", "4c", 0, 0.4336, 0.25], ["Sn", "4c", 0, 0.7499, 0.25]], "relaxed_in": "r²SCAN", "starting_structure": "a calculated one from the Alexandria database"}, "values": {"sites": {"Sn1": {"isomer_shift_mm_per_s": 2.02, "quadrupole_splitting_mm_per_s": -1.97, "Vzz_1e21_V_per_m2": 23.5, "asymmetry": 0.24, "Vzz_axis": "along b"}, "Sn2": {"isomer_shift_mm_per_s": 1.92, "quadrupole_splitting_mm_per_s": 0.99, "Vzz_1e21_V_per_m2": -12.0, "asymmetry": 0.11, "Vzz_axis": "along b"}}, "mean_isomer_shift_mm_per_s": 1.97}, "ground_state": {"method": "r²SCAN", "program": "dft", "energy_above_hull_meV_per_atom": 57, "magnetic_order": "none"}, "notes_on_the_results": {"notes": ["By Löwdin's projections, Sn1's valence shell holds 1.38 s and 2.78 p electrons, of which the p orbital along the axis of Vzz holds 0.75 electrons, and the two across it 1.01 each on average; Sn2's valence shell holds 1.33 s and 2.71 p electrons, of which the p orbital along the axis of Vzz holds 1.03 electrons, and the two across it 0.84 each on average. These counts move charge from anions to cations, so they compare only between sites with like neighbours, and to about 0.03 electron. In our tests such counts followed large changes of a gradient, but not always those of about 10%. In a few test crystals an s electron was worth about +3.6 mm/s of shift, and a p electron −0.4.", "The remaining notes are on the crystal's structure and ground state.", "The crystal lies 57 meV per atom above another structure of this formula, one from the Materials Project in space group P6_222."]}, "run_times": {"this_property": ["r²SCAN single point with electric field gradients (6 atoms, 2,880 k-points): 32 s on 16 vCPUs (Intel Xeon).", "r²SCAN single point with electric field gradients (6 atoms, 1,350 k-points): 36 s on 4 vCPUs (Intel Xeon).", "r²SCAN single point (6 atoms, 672 k-points): 27 s on 4 vCPUs (Intel Xeon).", "Together these used 13 vCPU-minutes."]}}